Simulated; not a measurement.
{"series": "on diamond(111), with one H on each top C atom: HfL₄ binds at C–H and loses L as HL", "what_changes": "the ligand L", "about": "These values are gathered from the members' own records, and the series may have further members that aren't given here. A pair of members is compared in the methods that have both. The methods disagree on it if two put it in opposite orders, each by more than any stated margin, and it's otherwise too close to tell if one is within that margin. Signs are counted likewise. A percentage is null where the mean size is within the margin. Agreement between methods doesn't show that they're right.", "quantities": [{"quantity": "the adsorption energy, in eV", "methods_and_checks": [{"for": ["Cl"], "about": "Plane-wave PAW DFT on slabs in the DFT code, with no zero-point terms. A learned potential proposed the structures, r²SCAN+rVV10 converged them, and any other method is a single point on those. This sort of step hasn't been checked against measurements. Where 17 of our saddles' energies from the gas were set against experiments, mostly for small molecules on silicon and metals, r²SCAN+rVV10 was off by 0.38 eV on average (70% of their mean size), and too low in 16. On the same structures the error was 0.30 eV (55%) in rev-vdW-DF2, 0.28 eV (51%) in RPBE. RPBE has no dispersion term, so can put a state that dispersion binds, as it does a large adsorbed molecule, far too high. The methods' agreement is therefore also counted without it. A value “on a cluster” is a hybrid's on the slab, corrected to the named method on a cluster that is cut from it, and so isn't independent of that hybrid's."}, {"for": ["NMe₂"], "about": "Plane-wave PAW DFT on slabs in the DFT code, with no zero-point terms. A learned potential proposed the structures, r²SCAN+rVV10 converged them, and any other method is a single point on those. This sort of step hasn't been checked against measurements. Where 17 of our saddles' energies from the gas were set against experiments, mostly for small molecules on silicon and metals, r²SCAN+rVV10 was off by 0.38 eV on average (70% of their mean size), and too low in 16. On the same structures the error was 0.30 eV (55%) in rev-vdW-DF2, 0.28 eV (51%) in RPBE. RPBE has no dispersion term, so can put a state that dispersion binds, as it does a large adsorbed molecule, far too high. The methods' agreement is therefore also counted without it."}], "members": [{"member": "Cl", "r²SCAN+rVV10": -0.4, "HSE06-D3(BJ)": -0.51, "rev-vdW-DF2": -0.34, "RPBE": 0.2, "ωB97M-V on a cluster": -0.48}, {"member": "NMe₂", "note": "Its own record lists a doubt.", "r²SCAN+rVV10": -0.76, "HSE06-D3(BJ)": -0.8, "rev-vdW-DF2": -0.63, "RPBE": 0.68, "ωB97M-V": -0.92}], "agreement": {"margin": 0.03, "all methods but RPBE and ωB97M-V on a cluster": {"on_each_member's_sign": {"agree": 2, "disagree": 0}, "on_each_pair's_order": {"agree": 1, "disagree": 0}}, "all methods": {"on_each_member's_sign": {"agree": 0, "disagree": 2}, "on_each_pair's_order": {"agree": 0, "disagree": 1}}, "HSE06-D3(BJ) against r²SCAN+rVV10": {"on_each_member's_sign": {"agree": 2, "disagree": 0}, "on_each_pair's_order": {"agree": 1, "disagree": 0}, "mean_difference": -0.075, "mean_absolute_difference_as_percent_of_the_mean_size": 12.9, "mean_absolute_difference_in_changes_between_members_as_percent_of_their_mean_size": 19.4}, "rev-vdW-DF2 against r²SCAN+rVV10": {"on_each_member's_sign": {"agree": 2, "disagree": 0}, "on_each_pair's_order": {"agree": 1, "disagree": 0}, "mean_difference": 0.095, "mean_absolute_difference_as_percent_of_the_mean_size": 16.4, "mean_absolute_difference_in_changes_between_members_as_percent_of_their_mean_size": 19.4}, "RPBE against r²SCAN+rVV10": {"on_each_member's_sign": {"agree": 0, "disagree": 2}, "on_each_pair's_order": {"agree": 0, "disagree": 1}, "mean_difference": 1.02, "mean_absolute_difference_as_percent_of_the_mean_size": 175.9, "mean_absolute_difference_in_changes_between_members_as_percent_of_their_mean_size": 233.3}}}, {"quantity": "the reaction energy, in eV", "methods_and_checks": [{"for": ["Cl"], "about": "Plane-wave PAW DFT on slabs in the DFT code, with no zero-point terms. A learned potential proposed the structures, r²SCAN+rVV10 converged them, and any other method is a single point on those. This sort of step hasn't been checked against measurements. Where 17 of our saddles' energies from the gas were set against experiments, mostly for small molecules on silicon and metals, r²SCAN+rVV10 was off by 0.38 eV on average (70% of their mean size), and too low in 16. On the same structures the error was 0.30 eV (55%) in rev-vdW-DF2, 0.28 eV (51%) in RPBE. RPBE has no dispersion term, so can put a state that dispersion binds, as it does a large adsorbed molecule, far too high. The methods' agreement is therefore also counted without it. A value “on a cluster” is a hybrid's on the slab, corrected to the named method on a cluster that is cut from it, and so isn't independent of that hybrid's."}, {"for": ["NMe₂"], "about": "Plane-wave PAW DFT on slabs in the DFT code, with no zero-point terms. A learned potential proposed the structures, r²SCAN+rVV10 converged them, and any other method is a single point on those. This sort of step hasn't been checked against measurements. Where 17 of our saddles' energies from the gas were set against experiments, mostly for small molecules on silicon and metals, r²SCAN+rVV10 was off by 0.38 eV on average (70% of their mean size), and too low in 16. On the same structures the error was 0.30 eV (55%) in rev-vdW-DF2, 0.28 eV (51%) in RPBE. RPBE has no dispersion term, so can put a state that dispersion binds, as it does a large adsorbed molecule, far too high. The methods' agreement is therefore also counted without it."}], "members": [{"member": "Cl", "r²SCAN+rVV10": 2.44, "HSE06-D3(BJ)": 2.17, "rev-vdW-DF2": 2.43, "RPBE": 3.22, "ωB97M-V on a cluster": 2.19}, {"member": "NMe₂", "note": "Its own record lists a doubt.", "r²SCAN+rVV10": 1.16, "HSE06-D3(BJ)": 1.0, "rev-vdW-DF2": 1.26, "RPBE": 2.7, "ωB97M-V": 0.87}], "agreement": {"margin": 0.03, "all methods but RPBE and ωB97M-V on a cluster": {"on_each_member's_sign": {"agree": 2, "disagree": 0}, "on_each_pair's_order": {"agree": 1, "disagree": 0}}, "all methods": {"on_each_member's_sign": {"agree": 2, "disagree": 0}, "on_each_pair's_order": {"agree": 1, "disagree": 0}}, "HSE06-D3(BJ) against r²SCAN+rVV10": {"on_each_member's_sign": {"agree": 2, "disagree": 0}, "on_each_pair's_order": {"agree": 1, "disagree": 0}, "mean_difference": -0.215, "mean_absolute_difference_as_percent_of_the_mean_size": 11.9, "mean_absolute_difference_in_changes_between_members_as_percent_of_their_mean_size": 8.6}, "rev-vdW-DF2 against r²SCAN+rVV10": {"on_each_member's_sign": {"agree": 2, "disagree": 0}, "on_each_pair's_order": {"agree": 1, "disagree": 0}, "mean_difference": 0.045, "mean_absolute_difference_as_percent_of_the_mean_size": 3.1, "mean_absolute_difference_in_changes_between_members_as_percent_of_their_mean_size": 8.6}, "RPBE against r²SCAN+rVV10": {"on_each_member's_sign": {"agree": 2, "disagree": 0}, "on_each_pair's_order": {"agree": 1, "disagree": 0}, "mean_difference": 1.16, "mean_absolute_difference_as_percent_of_the_mean_size": 64.4, "mean_absolute_difference_in_changes_between_members_as_percent_of_their_mean_size": 59.4}}}]}